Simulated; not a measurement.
{"formula": "Y6Pt2Sn", "space_group": "Immm", "property": "Mössbauer parameters", "of": {"nucleus": "119Sn"}, "method": {"name": "r²SCAN", "program": "dft", "known_error": "In our tests its isomer shifts missed 27 measured ones by 0.12 mm/s on average, and its splittings were typically a quarter off, and too large for tin(II)."}, "notes": ["The parameters are for atoms at rest. Velocities are for the γ ray of 23.87 keV. The splitting has the sign of eQVzz, for the excited level's tabulated quadrupole moment Q of −132 mb (Stone, IAEA, INDC(NDS)-0833, 2021). A site's number counts its element's sites in the structure's order.", "The isomer shift is against CaSnO₃ or SnO₂, from the density at the nucleus by a straight line that is fitted to the measured shifts of 27 sites. How well it ranks similar crystals hasn't been tested.", "Spin–orbit coupling is left out, which can move the gradients at and beside Pt and Sn. In our tests it moved some heavy elements' by next to nothing, and Bi's in Bi₂Se₃ by over half.", "Where the asymmetry is near 1, the signs and Vzz's axis say little."], "values": {"sites": {"Sn1": {"isomer_shift_mm_per_s": 1.68, "quadrupole_splitting_mm_per_s": 0.44, "Vzz_1e21_V_per_m2": -4.73, "asymmetry": 0.86, "Vzz_axis": "along a"}, "Sn2": {"isomer_shift_mm_per_s": 1.95, "quadrupole_splitting_mm_per_s": -1.07, "Vzz_1e21_V_per_m2": 12.8, "asymmetry": 0.19, "Vzz_axis": "along b (towards a neighbouring Pt)"}}, "mean_isomer_shift_mm_per_s": 1.81}, "structure": {"cell": {"a": 9.429, "b": 9.758, "c": 10.568}, "sites": [["Y", "8l", 0, 0.2984, 0.2319], ["Y", "8m", 0.1937, 0, 0.1684], ["Y", "8n", 0.2948, 0.3188, 0], ["Pt", "4g", 0, 0.1595, 0], ["Pt", "4i", 0, 0, 0.3648], ["Sn", "2b", 0, 0.5, 0.5], ["Sn", "2d", 0.5, 0, 0.5]], "relaxed_in": "r²SCAN", "starting_structure": "a guess, made by putting other elements into a known structure and scaling its cell"}, "ground_state": {"method": "r²SCAN", "program": "dft", "energy_above_hull_meV_per_atom": 64, "magnetic_order": "none"}, "notes_on_the_results": {"notes": ["By Löwdin's projections, Sn1's valence shell holds 1.40 s and 3.40 p electrons, of which the p orbital along the axis of Vzz holds 1.15 electrons, and the two across it 1.12 each on average; Sn2's valence shell holds 1.41 s and 3.20 p electrons, of which the p orbital along the axis of Vzz holds 0.97 electrons, and the two across it 1.12 each on average. These counts move charge from anions to cations, so they compare only between sites with like neighbours, and to about 0.03 electron. In our tests an imbalance of under 0.2 electron followed the gradient poorly. In a few test crystals an s electron was worth about +3.6 mm/s of shift, and a p electron −0.4."]}, "run_times": {"this_property": ["r²SCAN single point with electric field gradients, 2 runs (18 atoms): 9 s (192 k-points) and 14 s (384 k-points) on 16 vCPUs (AMD EPYC).", "r²SCAN single point (18 atoms, 192 k-points): 28 s on 16 vCPUs (Intel Xeon).", "Together these used 14 vCPU-minutes."]}}